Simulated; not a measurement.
{"formula": "KBaPS4", "space_group": "Pnma", "property": "effective masses", "method": {"name": "r²SCAN+rVV10 without spin–orbit coupling or phonons, as the bare bands' conductivity masses, averaged over each edge's carriers at 300 K", "program": "The DFT code and BoltzTraP2 26.3.1", "known_error": "In our tests against HSE06 with spin–orbit coupling, r²SCAN's mean masses were 8% off for the electrons of 12 semiconductors and 13% off for the holes of nine, which were mostly too light."}, "notes": ["A carrier's mass is the harmonic mean over directions.", "The distance to the next band is the least at one k-point, among the states within 0.1 eV of the edge.", "Coordinates of k are in the reciprocal axes of the conventional cell.", "The remaining notes are on the crystal's structure and ground state.", "The gap in r²SCAN+rVV10 is typically 20 to 30% too narrow, by our tests."], "values": {"electron_mass_mₑ": 0.81, "electron_masses_by_direction_mₑ": {"along b": 0.59, "along c": 0.82, "along a": 1.2}, "electron_density_of_states_mass_mₑ": 0.82, "effective_density_of_conduction_states_at_300_K_per_cm3": 1.9e+19, "conduction_bottom_at": "Γ", "distance_to_the_next_conduction_band_eV": 0.17, "hole_mass_mₑ": 1.3, "hole_masses_by_direction_mₑ": {"along b": 0.54, "along a": 3.0, "along c": 7.2}, "hole_density_of_states_mass_mₑ": 2.8, "effective_density_of_valence_states_at_300_K_per_cm3": 1.2e+20, "valence_top_at": "near k = (0, 0, 0.25)", "distance_to_the_next_valence_band_eV": 0.0}, "structure": {"cell": {"a": 11.662, "b": 6.667, "c": 9.852}, "sites": [["K", "4c", 0.1107, 0.25, 0.1674], ["Ba", "4c", 0.1449, 0.25, 0.6133], ["P", "4c", 0.3188, 0.25, 0.8973], ["S", "4c", 0.4155, 0.25, 0.0719], ["S", "4c", 0.4157, 0.25, 0.7238], ["S", "8d", 0.2168, 0.002, 0.8927]], "relaxed_in": "r²SCAN+rVV10", "starting_structure": "a measured one from the Crystallography Open Database"}, "ground_state": {"method": "r²SCAN+rVV10", "program": "dft", "energy_above_hull_meV_per_atom": 0, "magnetic_order": "none"}, "notes_on_the_results": {"notes": ["The valence band comes within 0.02 eV of its top at Γ too."]}, "run_times": {"this_property": ["r²SCAN+rVV10 single point with band energies, 5 runs (28 atoms, 12 k-points): from 9 s (bands at 24 k-points) to 72 s (bands at 320 k-points) on 16 vCPUs (AMD EPYC), summing to 3.4 min.", "BoltzTraP2, band interpolation and Boltzmann transport (28 atoms, 6 bands, 306 irreducible k-points): 3 s on 4 vCPUs (AMD EPYC).", "Together these used 54 vCPU-minutes."]}}